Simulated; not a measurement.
{"title": "AsH₃(g) → AsH₂* + H*, at the two atoms of one dimer (bare Si and bare Si) on otherwise Br-covered Si(001)-2×1", "sort": "dissociative adsorption", "process": "epitaxy on Si from the vapour, or its doping, pretreatment or contamination", "equation": "AsH₃(g) → AsH₂* + H*", "surface": "Br-covered Si(001)-2×1: rows of dimers, eight to a cell. Each dangling bond bears Br, except at the reacting site. The site is the two atoms of one dimer (Si and Si), which are bare. What it costs to uncover a site isn't counted. In the equation, * marks a group on the surface.", "molecules": ["arsine"], "series": [{"series": "dissociative adsorption, as the cover of the other sites changes (reaction: AsH₃(g) → AsH₂* + H*; crystal: Si; face: (001)-2×1; at the two atoms of one dimer (bare Si and bare Si))", "what_changes": "the cover of the other sites", "here": "Br"}, {"series": "dissociative adsorption, as the reaction changes (crystal: Si; face: (001)-2×1; cover of the other sites: Br; at the two atoms of one dimer (bare Si and bare Si))", "what_changes": "the reaction", "here": "AsH₃(g) → AsH₂* + H*"}], "method": {"slab": "The slab has 7 atomic layers, and was built at the bulk's r²SCAN+rVV10 lattice constants. Its lowest two layers are held, as is the underside's ending of H. The top's reconstruction and cover were chosen, and weren't tested against others. For this record DFT relaxed all but the 64 held atoms of the slab's 158 (Si₁₁₂H₃₂Br₁₄), in a periodic cell of 15.37 by 15.37 Å at 90° (2.36 nm²) that is 25 Å high.", "dft": "Plane-wave PAW DFT in our DFT code, with a cutoff of 510 eV (around which the plane waves fade out), the single k-point (0.25, 0.25), Gaussian smearing of 0.02 eV and a dipole correction. Each gas is one molecule in a box, at the same cutoff. Structures were converged on r²SCAN+rVV10's own forces, to 0.03 eV/Å unless a doubt says otherwise, by our optimiser, in which a learned potential only chooses the next point. Each energy is then a single point with a search for lower electronic states, magnetic ones included. The values in HSE06-D3(BJ), rev-vdW-DF2 and RPBE are such single points on r²SCAN+rVV10's structures, and not those methods' own minima or saddles. RPBE has no dispersion term, so can put a state that dispersion binds, as it does a large adsorbed molecule, far too high.", "search": "Paths were searched with the potential PET-MAD (PET-MAD-S 1.6, learned from r²SCAN without spin), with D3(BJ) added. From 2 choices of reacting atoms it relaxed 102 poses with the bonds half made, tried to climb from 8 of them to saddles, and drove the bonds from 10 other starts, and found 15 paths, repeats included. 3 of the lowest paths were then tried in DFT. The record gives one that runs downhill from the gas if there is one, and otherwise the lowest, preferring those without side reactions. Each saddle has a negative curvature in DFT, and was followed down on both sides. A lower path, or another reaction altogether, may exist. Any barrier between the gas and the path's start wasn't searched for in DFT.", "clusters": "A value “on a cluster” is the slab's in HSE06-D3(BJ), plus the named method's less HSE06-D3(BJ)'s on H15AsSi9, which is cut from each structure around the reacting atoms, with H on its 12 cut bonds. A gas is its own cluster. Those runs are our DFT code's, all-electron and scalar-relativistic, with the functionals in x2c-TZVPPall with added diffuse functions, and with no counterpoise correction. CCSD(T) is on restricted Hartree–Fock orbitals, with a frozen core and frozen natural orbitals, in x2c-TZVPPall, and MP2 adds the step to x2c-QZVPPall with diffuse functions, without extrapolating. Whatever the cluster leaves out, such as most of a molecule's binding by dispersion, stays the hybrid's. As a test of the cut, the change from r²SCAN+rVV10 to HSE06-D3(BJ) in the barrier differs by 0.02 eV between cluster and slab, or 3% of that value.", "zero_point_terms": "They are harmonic, from the vibrations of 10 atoms at and around the reacting bonds, with all the others held. Each is for r²SCAN+rVV10's own states, and needn't suit a method whose value is between others.", "warnings": "The optimiser's points go through the program's interface for dynamics, which can warn of a trajectory's energy whenever the search jumps to an unrelated structure. A real change of electronic state at a given structure shows against its single point, and is then listed as a doubt."}, "known_errors": ["This sort of step missed our check against measurements. Against 3 measured activation energies of hydrides' and HCl's sticking on Si(001) and Ge(001), with zero-point terms added and the lowest of our mechanisms for each, r²SCAN+rVV10 was off by 0.33 eV on average (98% of their mean size), and too low in each. On the same structures the error was 0.26 eV (77%) in HSE06-D3(BJ), 0.21 eV (62%) in rev-vdW-DF2, 0.19 eV (57%) in RPBE. An apparent activation energy of sticking is only a rough measure of the saddle's energy from the gas.", "In 94 random steps of this kind, a second search with two to four times the tries found a path more than 0.1 eV lower, or one with no barrier, in 6, where barriers averaged 1.0 eV. Six slower ones hadn't ended, and neither search can find a mechanism that wasn't among its routes.", "On our structures, mostly of non-metals, VASP's single points repeated 133 of r²SCAN+rVV10's barriers to 0.008 eV on average (1% of their mean size), and 159 reaction energies to 0.012 eV (1%). A finer k-mesh moved such values by under 0.01 eV on average (under 1%), and by 0.17 eV at most.", "Energies are electronic ones, extrapolated to no smearing, with no zero-point, thermal or entropy terms and no spin–orbit coupling. They hold for this slab and coverage, and the slab's size wasn't varied for this case."], "reacting_bonds": {"site_and_mechanism": "AsH₂ goes to a surface Si atom and H to the other", "bonds_to_form": ["As159–Si11", "H160–Si12"], "bonds_to_break": ["As159–H160"]}, "outcome": "One saddle was found on the path.", "values": [{"quantity": "barrier", "definition": "The energy of the saddle less that of the path's start.", "eV": {"r²SCAN+rVV10": 0.51, "CCSD(T) on a cluster": 0.69, "HSE06-D3(BJ)": 0.57, "rev-vdW-DF2": 0.49, "RPBE": 0.48, "ωB97M-V on a cluster": 0.8}, "agreement": "The slab's 3 methods with dispersion span 0.08 eV, or 16% of r²SCAN+rVV10's value.", "zero_point_term_to_add_eV": {"r²SCAN+rVV10": -0.09}}, {"quantity": "saddle's energy from the gas", "definition": "The energy of the saddle less that of the reactants apart. It's negative where the saddle lies below the gas's level.", "eV": {"r²SCAN+rVV10": -0.65, "CCSD(T) on a cluster": -0.51, "HSE06-D3(BJ)": -0.82, "rev-vdW-DF2": -0.53, "RPBE": 0.07, "ωB97M-V on a cluster": -0.47}, "agreement": "The slab's 3 methods with dispersion agree on the sign, and span 0.29 eV, or 45% of r²SCAN+rVV10's value. RPBE, without dispersion, has the opposite sign to r²SCAN+rVV10.", "zero_point_term_to_add_eV": {"r²SCAN+rVV10": 0.0}}, {"quantity": "reverse barrier", "definition": "The energy of the saddle less that of the path's end.", "eV": {"r²SCAN+rVV10": 1.97, "CCSD(T) on a cluster": 2.15, "HSE06-D3(BJ)": 1.92, "rev-vdW-DF2": 1.85, "RPBE": 1.86, "ωB97M-V on a cluster": 2.25}, "agreement": "The slab's 3 methods with dispersion span 0.12 eV, or 6% of r²SCAN+rVV10's value.", "zero_point_term_to_add_eV": {"r²SCAN+rVV10": -0.07}}, {"quantity": "adsorption energy", "definition": "The energy of the path's start less that of the reactants apart. It's negative where the gas binds. In that state Si11–As159 formed already, though none of the step's bonds has parted. Only places near the reacting sites were searched.", "eV": {"r²SCAN+rVV10": -1.16, "CCSD(T) on a cluster": -1.21, "HSE06-D3(BJ)": -1.39, "rev-vdW-DF2": -1.01, "RPBE": -0.42, "ωB97M-V on a cluster": -1.26}, "agreement": "The slab's 3 methods with dispersion agree on the sign, and span 0.38 eV, or 33% of r²SCAN+rVV10's value. RPBE, without dispersion, has the same sign as r²SCAN+rVV10.", "zero_point_term_to_add_eV": {"r²SCAN+rVV10": 0.09}}, {"quantity": "reaction energy", "definition": "The energy of the path's end less that of the reactants apart. It's negative where the step releases energy. The product is the minimum in which this path ends, and may not be the lowest.", "eV": {"r²SCAN+rVV10": -2.62, "CCSD(T) on a cluster": -2.67, "HSE06-D3(BJ)": -2.74, "rev-vdW-DF2": -2.38, "RPBE": -1.79, "ωB97M-V on a cluster": -2.71}, "agreement": "The slab's 3 methods with dispersion agree on the sign, and span 0.36 eV, or 14% of r²SCAN+rVV10's value. RPBE, without dispersion, has the same sign as r²SCAN+rVV10.", "zero_point_term_to_add_eV": {"r²SCAN+rVV10": 0.07}}], "rate_constants": {"about": "log₁₀ of rates in s⁻¹ over one saddle at one site, by harmonic transition-state theory. Each takes its method's energies, and r²SCAN+rVV10's quantum vibrations of the atoms that the zero-point terms cover, with those under 50 cm⁻¹ raised to that. The spread is that of the methods with dispersion. It isn't the whole error, since tunnelling, other paths, anharmonic motion and the other atoms' entropy are left out. None is given where a barrier is too low for the theory, or from a molecule that the method binds by under 3kT. They haven't been checked against measurements, and aren't rates of growth or etching.", "tables": [{"of": "From the gas over the saddle. It's for a free site and an ideal gas at 1 Torr, and holds while adsorbed molecules mostly desorb again. None is given where they would mostly fill the site.", "rates": [{"celsius": 600, "log10_per_second": {"r²SCAN+rVV10": null, "CCSD(T) on a cluster": null, "HSE06-D3(BJ)": null, "rev-vdW-DF2": null, "RPBE": 1.4, "ωB97M-V on a cluster": 4.5}}, {"celsius": 800, "log10_per_second": {"r²SCAN+rVV10": null, "CCSD(T) on a cluster": 4.4, "HSE06-D3(BJ)": null, "rev-vdW-DF2": 4.4, "RPBE": 1.6, "ωB97M-V on a cluster": 4.2}}, {"celsius": 1000, "log10_per_second": {"r²SCAN+rVV10": null, "CCSD(T) on a cluster": 4.1, "HSE06-D3(BJ)": null, "rev-vdW-DF2": 4.2, "RPBE": 1.8, "ωB97M-V on a cluster": 3.9}}]}, {"of": "From the path's start over the saddle. The molecule can desorb instead, so this doesn't rank gases by how readily they react.", "rates": [{"celsius": 400, "log10_per_second": {"r²SCAN+rVV10": 9.3, "CCSD(T) on a cluster": 7.9, "HSE06-D3(BJ)": 8.9, "rev-vdW-DF2": 9.5, "RPBE": 9.5, "ωB97M-V on a cluster": 7.2}, "spread_in_decades": 2.3}, {"celsius": 600, "log10_per_second": {"r²SCAN+rVV10": 10.1, "CCSD(T) on a cluster": 9.0, "HSE06-D3(BJ)": 9.7, "rev-vdW-DF2": 10.2, "RPBE": 10.2, "ωB97M-V on a cluster": 8.4}, "spread_in_decades": 1.8}, {"celsius": 800, "log10_per_second": {"r²SCAN+rVV10": 10.6, "CCSD(T) on a cluster": 9.7, "HSE06-D3(BJ)": 10.3, "rev-vdW-DF2": 10.7, "RPBE": 10.7, "ωB97M-V on a cluster": 9.2}, "spread_in_decades": 1.5}, {"celsius": 1000, "log10_per_second": {"r²SCAN+rVV10": 10.9, "CCSD(T) on a cluster": 10.2, "HSE06-D3(BJ)": 10.7, "rev-vdW-DF2": 11.0, "RPBE": 11.0, "ωB97M-V on a cluster": 9.8}, "spread_in_decades": 1.2}]}, {"of": "Backwards from the path's end over the saddle.", "rates": [{"celsius": 400, "log10_per_second": {"r²SCAN+rVV10": -1.4, "CCSD(T) on a cluster": -2.7, "HSE06-D3(BJ)": -0.9, "rev-vdW-DF2": -0.4, "RPBE": -0.5, "ωB97M-V on a cluster": -3.4}, "spread_in_decades": 3.0}, {"celsius": 600, "log10_per_second": {"r²SCAN+rVV10": 1.9, "CCSD(T) on a cluster": 0.9, "HSE06-D3(BJ)": 2.3, "rev-vdW-DF2": 2.7, "RPBE": 2.6, "ωB97M-V on a cluster": 0.4}, "spread_in_decades": 2.3}, {"celsius": 800, "log10_per_second": {"r²SCAN+rVV10": 4.0, "CCSD(T) on a cluster": 3.2, "HSE06-D3(BJ)": 4.3, "rev-vdW-DF2": 4.6, "RPBE": 4.6, "ωB97M-V on a cluster": 2.8}, "spread_in_decades": 1.8}, {"celsius": 1000, "log10_per_second": {"r²SCAN+rVV10": 5.5, "CCSD(T) on a cluster": 4.8, "HSE06-D3(BJ)": 5.7, "rev-vdW-DF2": 6.0, "RPBE": 5.9, "ωB97M-V on a cluster": 4.4}, "spread_in_decades": 1.6}]}]}, "notes": ["HSE06-D3(BJ)'s values, and those on a cluster that build on them, are less sure, since the program warned of the surface before the step (dispersion reference change)."], "states": {"about": "All of these are r²SCAN+rVV10's, unless a key names another method. An atom's number is its place in the cell, and a bonded neighbour is any atom within about 1.3 times the sum of the covalent radii, which at a saddle can be a mere contact. Energies count from the surface before the step, with any arriving gas far away. An imaginary wavenumber is from DFT's curvature along a direction that the optimiser's model gave, so its size is a lower limit. Stiff vibrations are the harmonic ones above 1300 cm⁻¹, of the atoms around the reacting bonds alone. Bader's charges are left out where their basins were doubtful, and on a slab with covalent bonds between like atoms, where their signs can mislead. Löwdin's are on another scale, and are too positive by the electrons that their orbitals miss, as their mean shows. A slab's gap and edges are those of the whole thin slab at its k-points, surface states and underside included, so they aren't the material's own. Those points omit Γ, so they can overstate even the slab's gap, and serve only to compare states. Where a molecule has no bound empty level, its LUMO is a state of its box. The dipole is the whole cell's, and is positive where its positive end is on top.", "in_order": [{"state": "the surface before the step", "is": "a minimum", "bonded_neighbours_Å": {"Si11": "Si12 2.30, Si27 2.38, Si23 2.38", "Si12": "Si11 2.30, Si28 2.33, Si24 2.33"}, "loewdin_charges_e": {"Si11": -0.08, "Si12": 0.25, "mean of all atoms": 0.04}, "gap_eV": {"r²SCAN+rVV10": 1.17, "HSE06-D3(BJ)": 1.57}, "band_edges_from_the_vacuum_eV": {"r²SCAN+rVV10": {"highest_filled": -5.88, "lowest_empty": -4.71}, "HSE06-D3(BJ)": {"highest_filled": -6.12, "lowest_empty": -4.55}}, "dipole_e_Å": -0.86}, {"state": "the arriving gas", "is": "a molecule of AsH₃", "lengths_Å": {"As159–H160": 1.52}, "stiff_vibrations_per_cm": [2189, 2204, 2204], "bonded_neighbours_Å": {"As159": "H162 1.52, H161 1.52, H160 1.52", "H160": "As159 1.52"}, "loewdin_charges_e": {"As159": 0.09, "H160": 0.03, "mean of all atoms": 0.04}, "homo_lumo_gap_eV": {"r²SCAN+rVV10": 6.79, "HSE06-D3(BJ)": 6.85}}, {"state": "the path's start", "is": "a minimum", "energy_eV": -1.16, "lengths_Å": {"As159–Si11": 2.42, "H160–Si12": 3.64, "As159–H160": 1.49}, "stiff_vibrations_per_cm": [2232, 2291, 2310], "bonded_neighbours_Å": {"Si11": "Si23 2.36, Si27 2.37, Si12 2.41, As159 2.42", "Si12": "Si28 2.38, Si24 2.38, Si11 2.41", "As159": "H160 1.49, H162 1.49, H161 1.50, Si11 2.42", "H160": "As159 1.49"}, "loewdin_charges_e": {"Si11": 0.13, "Si12": -0.19, "As159": 0.45, "H160": 0.08, "mean of all atoms": 0.04}, "gap_eV": {"r²SCAN+rVV10": 1.42, "HSE06-D3(BJ)": 1.82}, "dipole_e_Å": -0.45}, {"state": "the saddle", "is": "a saddle", "energy_eV": -0.65, "lengths_Å": {"As159–Si11": 2.4, "H160–Si12": 2.15, "As159–H160": 1.63}, "angles_deg": {"H160–As159–Si11": 85, "As159–H160–Si12": 114}, "imaginary_wavenumber_per_cm": 838, "stiff_vibrations_per_cm": [1525, 2105, 2257], "bonded_neighbours_Å": {"Si11": "Si27 2.34, Si23 2.34, Si12 2.42, As159 2.40", "Si12": "Si24 2.37, Si28 2.37, Si11 2.42", "As159": "H162 1.50, H161 1.52, H160 1.63, Si11 2.40", "H160": "As159 1.63"}, "loewdin_charges_e": {"Si11": 0.11, "Si12": -0.15, "As159": 0.33, "H160": 0.07, "mean of all atoms": 0.04}, "gap_eV": {"r²SCAN+rVV10": 1.46, "HSE06-D3(BJ)": 1.83}, "dipole_e_Å": -0.54}, {"state": "the path's end", "is": "a minimum", "energy_eV": -2.62, "lengths_Å": {"As159–Si11": 2.39, "H160–Si12": 1.49, "As159–H160": 3.63}, "stiff_vibrations_per_cm": [2164, 2180, 2191], "bonded_neighbours_Å": {"Si11": "Si27 2.37, Si23 2.37, Si12 2.41, As159 2.39", "Si12": "H160 1.49, Si24 2.35, Si28 2.35, Si11 2.41", "As159": "H161 1.52, H162 1.52, Si11 2.39", "H160": "Si12 1.49"}, "loewdin_charges_e": {"Si11": 0.12, "Si12": 0.16, "As159": 0.06, "H160": -0.03, "mean of all atoms": 0.04}, "gap_eV": {"r²SCAN+rVV10": 1.85, "HSE06-D3(BJ)": 2.32}, "dipole_e_Å": -0.78}]}, "structures": {"about": "Positions in Å of the reacting groups and the atoms that hold them, with the vacuum along +z. The slab is periodic in its plane, so two bonded atoms may be printed a cell apart. The minima and saddles are r²SCAN+rVV10's.", "the path's start": "Si11 8.68 7.68 14.84; Si12 11.04 7.69 15.29; Si23 7.81 5.77 13.74; Si24 11.42 5.87 13.79; Si27 7.80 9.60 13.76; Si28 11.42 9.51 13.79; As159 8.02 7.62 17.16; H160 8.76 6.54 17.89; H161 6.60 7.43 17.61; H162 8.44 8.86 17.88", "the saddle": "Si11 8.54 7.68 14.84; Si12 10.93 7.68 15.19; Si23 7.79 5.75 13.74; Si24 11.42 5.84 13.78; Si27 7.78 9.61 13.77; Si28 11.43 9.54 13.80; As159 8.50 7.53 17.23; H160 10.08 7.18 17.10; H161 7.36 7.04 18.11; H162 8.63 8.96 17.68", "the path's end": "Si11 8.43 7.69 15.06; Si12 10.83 7.68 14.99; Si23 7.79 5.80 13.79; Si24 11.43 5.78 13.75; Si27 7.79 9.59 13.79; Si28 11.43 9.59 13.75; As159 7.90 7.64 17.38; H160 11.39 7.68 16.37; H161 6.71 8.56 17.22; H162 8.84 8.82 17.60"}, "run_times": ["relaxations with the learned potential PET-MAD and D3(BJ) (158 atoms): 796 s on 8 vCPUs (AMD EPYC).", "search for the step's paths with the learned potential PET-MAD and D3(BJ) (162 atoms): 1,727 s on 16 vCPUs (AMD EPYC).", "r²SCAN+rVV10 relaxation in our DFT code, with the learned potential PET-MAD choosing the steps, 3 runs (158 to 162 atoms): 86 to 176 s each on 16 vCPUs (AMD EPYC).", "r²SCAN+rVV10 single point in our DFT code, with a search for lower electronic states, 6 runs (158 to 162 atoms): 146 to 230 s each on 16 vCPUs (AMD EPYC, Intel Xeon).", "r²SCAN+rVV10 relaxation of a molecule in our DFT code, with the learned potential PET-MAD choosing the steps (4 atoms): 14 s on 8 vCPUs (AMD EPYC).", "r²SCAN+rVV10 single point of a molecule in our DFT code, with a search for lower electronic states (4 atoms): 15 s on 8 vCPUs (AMD EPYC).", "r²SCAN+rVV10 search for saddles and their ends in our DFT code, with the learned potential PET-MAD choosing the steps (162 atoms): 1,088 s on 16 vCPUs (AMD EPYC).", "rev-vdW-DF2 single point of a molecule in our DFT code, with a search for lower electronic states (4 atoms): 11 s on 8 vCPUs (AMD EPYC).", "RPBE single point of a molecule in our DFT code, with a search for lower electronic states (4 atoms): 7 s on 8 vCPUs (AMD EPYC).", "HSE06-D3(BJ) single point of a molecule in our DFT code, with a search for lower electronic states (4 atoms): 12 s on 8 vCPUs (AMD EPYC).", "rev-vdW-DF2 single point in our DFT code, with a search for lower electronic states (158 atoms): 96 s on 16 vCPUs (AMD EPYC).", "RPBE single point in our DFT code, with a search for lower electronic states (158 atoms): 81 s on 16 vCPUs (AMD EPYC).", "HSE06-D3(BJ) single point in our DFT code, with a search for lower electronic states (158 atoms): 25 s on one H200.", "rev-vdW-DF2 single points on 3 structures in our DFT code, with a search for lower electronic states (162 atoms): 364 s on 16 vCPUs (AMD EPYC).", "RPBE single points on 3 structures in our DFT code, with a search for lower electronic states (162 atoms): 242 s on 16 vCPUs (AMD EPYC).", "HSE06-D3(BJ) single points on 3 structures in our DFT code, with a search for lower electronic states (162 atoms): 68 s on one H200.", "r²SCAN+rVV10 force constants by finite differences in our DFT code, 4 runs (158 to 162 atoms): 549 to 1,160 s each on 16 vCPUs (AMD EPYC).", "r²SCAN+rVV10 force constants by finite differences in our DFT code (4 atoms): 38 s on 8 vCPUs (AMD EPYC).", "single points of a molecule or a capped cluster in HSE06-D3(BJ), ωB97M-V, r²SCAN+rVV10, in a triple-zeta basis, in our DFT code, 5 runs (4 to 25 atoms): 3 to 101 s each on 8 vCPUs (AMD EPYC, Intel Xeon).", "CCSD(T) of a molecule or a capped cluster in a triple-zeta basis, with MP2 in a quadruple-zeta one, in our DFT code, 4 runs (21 to 25 atoms): 125 to 353 s each on 32 vCPUs (AMD EPYC, Intel Xeon).", "CCSD(T) of a molecule or a capped cluster in a triple-zeta basis, with MP2 in a quadruple-zeta one, in our DFT code (4 atoms): 5 s on 8 vCPUs (AMD EPYC)."]}